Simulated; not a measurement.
{"formula": "C10H9NO6", "space_group": "P-1", "property": "band gap", "method": {"name": "HSE06, without phonons or spin–orbit coupling, but for the values that name the coupling", "program": "dft", "known_error": "In our tests on crystals of molecules or rare-gas atoms, HSE06's gap was 2 to 4.6 eV narrower than our G₀W₀'s and 3.8 narrower than one measured band gap, though 0.3 above one edge of absorption."}, "notes": ["Coordinates of k are in the reciprocal axes of the conventional cell."], "structure": {"cell": {"a": 3.791, "b": 10.538, "c": 12.533, "alpha": 106.95, "beta": 95.31, "gamma": 92.22}, "sites": [["C", "2i", 0.0007, 0.0602, 0.2658], ["C", "2i", 0.0112, 0.2125, 0.7989], ["C", "2i", 0.1147, 0.8575, 0.1321], ["C", "2i", 0.1316, 0.0067, 0.6646], ["C", "2i", 0.1242, 0.9959, 0.1646], ["C", "2i", 0.135, 0.1449, 0.6978], ["C", "2i", 0.2441, 0.7894, 0.0229], ["C", "2i", 0.2827, 0.2161, 0.6236], ["C", "2i", 0.3489, 0.5836, 0.8967], ["C", "2i", 0.4245, 0.4242, 0.5986], ["H", "2i", 0.0126, 0.3197, 0.8239], ["H", "2i", 0.1328, 0.5714, 0.83], ["H", "2i", 0.2322, 0.9534, 0.5871], ["H", "2i", 0.2265, 0.0511, 0.1123], ["H", "2i", 0.2733, 0.3954, 0.5159], ["H", "2i", 0.4185, 0.488, 0.9057], ["H", "2i", 0.2981, 0.5948, 0.4102], ["H", "2i", 0.3963, 0.5278, 0.6431], ["H", "2i", 0.4247, 0.3629, 0.1216], ["O", "2i", 0.1562, 0.7403, 0.6206], ["O", "2i", 0.1773, 0.2651, 0.2494], ["O", "2i", 0.2335, 0.6567, 0.0025], ["O", "2i", 0.284, 0.3485, 0.6664], ["O", "2i", 0.3489, 0.8465, 0.9598], ["O", "2i", 0.3943, 0.1612, 0.5356], ["N", "2i", 0.0077, 0.2057, 0.3007]], "relaxed_in": "r²SCAN+rVV10", "starting_structure": "a measured one from the Crystallography Open Database"}, "values": {"band_gap_eV": 4.22, "gap_type": "direct", "valence_top_at": "zone-boundary point k = (0.5, 0, 0)", "conduction_bottom_at": "zone-boundary point k = (0.5, 0, 0)", "least_direct_gap_eV": 4.22, "band_gap_with_spin_orbit_eV": 4.22}, "ground_state": {"method": "r²SCAN+rVV10", "program": "dft", "energy_above_hull_meV_per_atom": 348, "band_gap_eV": 3.19, "magnetic_order": "none"}, "notes_on_the_results": {"notes": ["Spin–orbit coupling doesn't change the gap in r²SCAN on this structure, and so is taken not to change HSE06's.", "The remaining notes are on the crystal's structure and ground state.", "Its volume ends 8% smaller than in the measured structure from which it began. The calculation leaves out thermal and zero-point expansion."]}, "run_times": {"this_property": ["HSE06 single point with band energies (52 atoms, 16 k-points, bands at 6 k-points): 25 s on 16 vCPUs (AMD EPYC).", "r²SCAN single point, 2 runs (52 atoms): 5 s (20 k-points) and 13 s (90 k-points) on 16 vCPUs (AMD EPYC).", "r²SCAN single point with band energies, 3 runs (52 atoms, 20 k-points): from 10 s (bands at 30 k-points) to 28 s (bands at 114 k-points) on 16 vCPUs (AMD EPYC), summing to 49 s.", "r²SCAN+SOC single point with band energies (52 atoms, 20 k-points, with a search for the band edges over many further k-points): 31 s on 16 vCPUs (AMD EPYC).", "Together these used 33 vCPU-minutes.", "Of these, the runs added for a study of the band edges with spin–orbit coupling (methods run: r²SCAN, r²SCAN+SOC) used 26 vCPU-minutes.", "A calculation may also rest on runs that weren't added for it."]}}